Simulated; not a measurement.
{"formula": "Ba2Ru2Ge2N", "space_group": "C2/m", "property": "optical response and colour of a metal", "method": {"name": "r²SCAN", "program": "dft", "known_error": "In our tests on 21 metals, its reflectance near 633 nm missed the measured one by 4 percentage points in the median, but by 19 to 28 in copper, TiN and AuAl₂, and in an earlier test by 38 in VN."}, "notes": ["The spectrum is that of independent particles, without local fields or spin–orbit coupling. The free electrons' damping isn't calculated, but taken as 0.1 eV. The transitions between bands are smeared by 0.1 eV, and their lifetimes, which would smooth peaks and dips, are left out.", "A reflectance is a flat surface's at normal incidence, and the colour is that of its mirror reflection in daylight. They and ε are means over polarisations. The film is free-standing and has that mean ε, and the sunlight is AM1.5G. The sphere is far smaller than the wavelength, and a value for a range is a mean over photon energy. The dip is the lowest clear local minimum from 390 to 750 nm, and its place is only rough.", "The lowest plasmon is taken as the first energy at which ε₁ rises through zero with an ε₂ under 2, or under 5 if that zero is sharp. The strongest peak of energy loss can lie far higher. Over 8 eV ε₁ often grazes zero, so the plasmon can be many eV wide, and another zero could have counted. Its energy hasn't been tested against measurement."], "values": {"unscreened_plasma_energy_of_free_electrons_eV": 3.1, "least_unscreened_plasma_energy_over_polarisations_eV": 1.86, "polarisation_of_plasmon_and_onset": "in the direction in which the crystal conducts best", "lowest_plasmon_eV": 11.84, "interband_onset_eV": null, "reflectance_percent": {"450 nm": 42, "550 nm": 39, "633 nm": 42, "650 nm": 42}, "permittivity_at_633_nm": {"ε1": 1.1, "ε2": 12}, "dip_in_reflectance": {"wavelength_nm": 520, "reflectance_percent": 39}, "interband_ε2": {"0.5 eV": 26, "0.75 eV": 21, "1 eV": 20, "1.25 eV": 18, "1.5 eV": 16, "2 eV": 11, "3 eV": 9.8, "5 eV": 5.4}, "colour_CIELAB": {"L*": 70, "a*": 3, "b*": -2, "C*": 4}, "sunlight_absorbed_by_an_opaque_piece_percent": 54, "daylight_through_a_10_nm_film_percent": 39, "width_of_hyperbolic_range_eV": 0.0, "absorption_of_a_small_sphere_in_water_um2_per_um3": {"400 to 700 nm": 16, "700 to 1350 nm": 7.9}, "mean_interband_ε2_from_800_to_2500_nm": 20}, "structure": {"cell": {"a": 11.817, "b": 4.158, "c": 7.739, "beta": 123.96}, "sites": [["Ba", "4i", 0.4425, 0, 0.6876], ["Ru", "4i", 0.1763, 0, 0.0614], ["Ge", "4i", 0.1992, 0, 0.7652], ["N", "2a", 0, 0, 0]], "relaxed_in": "r²SCAN", "starting_structure": "a calculated one from the Alexandria database"}, "ground_state": {"method": "r²SCAN", "program": "dft", "energy_above_hull_meV_per_atom": 0, "magnetic_order": "none"}, "notes_on_the_results": {"notes": ["The free electrons' plasma energy is 3.10 eV (4.1 along b, 2.9 at 24° from a and 1.9 at 10° from c). The plasmon is given for light polarised in the direction in which the crystal conducts best. That polarisation's ε₁ first rises through zero at 1.55 eV, but with an ε₂ of 11 that is too damped to count as a plasmon. The lowest zero that is sharp, or has little loss, is the plasmon at 11.84 eV.", "For light polarised in the direction in which the crystal conducts best, the ε₂ of the transitions between bands is already over 1 at 0.3 eV, the lowest energy that is looked at, so no onset is given. A clear window, in which it stays under 1 just above the plasmon, is looked for only where the plasmon lies under 5 eV.", "At 633 nm, by axis, ε is −6.4 + 20i at 13° from a, 3.9 + 12i along b and 5.9 + 5.3i at 21° from c. Depending on the polarisation, the reflectance runs from 26 to 60%, a contrast of 35 points by the unrounded values.", "The absorption of a small sphere of it in water has no strong, clear peak between 0.5 and 5 eV, but rises to 64 μm² per μm³ by 5 eV. The sphere's plasmon needs ε₁ near −3.5 and a small ε₂.", "From 2.55 eV to 4.90 eV, ε₁ is negative for one polarisation and positive for another, and that is the widest of several such stretches. But to count as hyperbolic it has to be larger in size than ε₂ in both, and no such range is 0.05 eV wide. Within that stretch it comes nearest at 3.75 eV, where ε is −3.9 + 8.1i at 9° from a and 5.1 + 10i nearly perpendicular to the ab plane."]}, "run_times": {"this_property": ["r²SCAN single point with independent-particle optics (7 atoms, 432 k-points, 216-point k-mesh for the optics, 109 bands, k·p interpolation between the k-points): 86 s on 4 vCPUs (AMD EPYC)."]}}